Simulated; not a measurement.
{"formula": "CoIr", "space_group": "Pmma", "property": "magnetic moments under pressure", "method": {"name": "r²SCAN, from cells of slightly less and more volume with the shape and atoms relaxed, at 0 K", "program": "dft", "known_error": "In our tests of r²SCAN on three strongly magnetic metals, the net moment's fall with pressure was within 12% of the measured one in two of them, but three times too small in YFe₂, and in 29 crystals whose d ln m/d ln V was 1 or more, another meta-GGA found no magnetic order in half, and typically differed by a factor of two in the rest."}, "notes": ["The values leave out spin–orbit coupling.", "The remaining notes are on the crystal's structure and ground state.", "r²SCAN puts the magnetic metals Cr, Fe and Co too low in energy beside many of their compounds, so one that has been made can seem unstable, most of all where that element is among its competing phases.", "r²SCAN can give a metal moments that are too large, or that the real one lacks, and can choose the wrong order."], "caution": "The crystal's structure or ground state is in some doubt; see the notes after the results.", "structure": {"cell": {"a": 4.177, "b": 2.696, "c": 4.488}, "sites": [["Co", "2e", 0.25, 0, 0.1616], ["Ir", "2f", 0.25, 0.5, 0.6789]], "relaxed_in": "r²SCAN", "starting_structure": "a calculated one from the Open Quantum Materials Database"}, "values": {"log_moment_slope_with_log_volume": 1.36, "hydrostatic_bulk_modulus_GPa": 272}, "ground_state": {"method": "r²SCAN", "program": "dft", "energy_above_hull_meV_per_atom": 39, "magnetic_order": "antiferromagnetic"}, "notes_on_the_results": {"notes": ["With 2% less and more volume (steps of 0.02 in ln V), and the shape and atoms relaxed, in the same magnetic order, the pressure changes by +5.70 and −5.17 GPa, which is a bulk modulus of 272 GPa. Each 1% of volume changes a by 0.27%, b by 0.33% and c by 0.40%.", "The integral of the spin density's size, which is 1.28 μB per atom, changes by −2.78% when squeezed and by +2.68% when stretched, so d ln m/d ln V is 1.36.", "The remaining notes are on the crystal's structure and ground state.", "Another structure of this formula, one from the Materials Project in space group P-6m2, lies 28 meV per atom below the crystal."]}, "run_times": {"this_property": ["r²SCAN relaxation in a fixed cell, 8 runs (8 atoms, 832 k-points, spin-polarised): from 10 s (1 step) to 20 s (3 steps) on 16 vCPUs (AMD EPYC), summing to 1.8 min."]}}